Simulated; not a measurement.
{"formula": "Zr2CoAl3", "space_group": "P6_3/mmc", "property": "magnetic moments under pressure", "method": {"name": "r²SCAN, from cells of slightly less and more volume with the shape and atoms relaxed, at 0 K", "program": "dft", "known_error": "In our tests of r²SCAN on three strongly magnetic metals, the net moment's fall with pressure was within 12% of the measured one in two of them, but three times too small in YFe₂, and in 29 crystals whose d ln m/d ln V was 1 or more, another meta-GGA found no magnetic order in half, and typically differed by a factor of two in the rest."}, "notes": ["The remaining notes are on the crystal's structure and ground state.", "r²SCAN puts the magnetic metals Cr, Fe and Co too low in energy beside many of their compounds, so one that has been made can seem unstable, most of all where that element is among its competing phases.", "r²SCAN can give a metal moments that are too large, or that the real one lacks, and can choose the wrong order."], "caution": "The crystal's structure or ground state is in some doubt; see the notes after the results.", "structure": {"cell": {"a": 5.264, "c": 8.305}, "sites": [["Zr", "4f", "1/3", "2/3", 0.0623], ["Co", "2a", 0, 0, 0], ["Al", "6h", 0.834, 0.668, 0.25]], "relaxed_in": "r²SCAN", "starting_structure": "a calculated one from the Alexandria database"}, "values": {"log_moment_slope_with_log_volume": 1.13, "hydrostatic_bulk_modulus_GPa": 127}, "ground_state": {"method": "r²SCAN", "program": "dft", "energy_above_hull_meV_per_atom": 3, "magnetic_order": "ferromagnetic"}, "notes_on_the_results": {"notes": ["With 2% less and more volume (steps of 0.02 in ln V), and the shape and atoms relaxed, in the same magnetic order, the pressure changes by +2.64 and −2.43 GPa, which is a bulk modulus of 127 GPa. Each 1% of volume changes a by 0.33% and c by 0.34%.", "The integral of the spin density's size, which is 0.50 μB per atom, changes by −2.30% when squeezed and by +2.21% when stretched, so d ln m/d ln V is 1.13. The net moment changes by −0.043 and +0.040 μB per formula unit.", "The remaining notes are on the crystal's structure and ground state.", "Learned potentials relaxed some other structures of this formula and put them higher, and DFT didn't calculate them, so one may still be lower."]}, "run_times": {"this_property": ["r²SCAN relaxation in a fixed cell, 5 runs (12 atoms, 600 k-points, spin-polarised): from 14 s (1 step) to 27 s (3 steps) on 16 vCPUs (AMD EPYC), summing to 1.8 min."]}}